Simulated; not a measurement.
{"formula": "SrRh2IrGa4", "space_group": "R-3m", "property": "orbital make-up of the electronic states", "method": {"name": "r²SCAN, with Löwdin's projections of the states", "program": "our DFT code", "known_error": "In our tests on 61 crystals, our DFT code and VASP agreed within 0.05 eV on a centre and 1 point on a share nine times in ten, but another choice of orbitals often changes a share by 10 to 60% of itself, and typically moves a centre by 0.1 eV, or by 0.3 for an early metal's d and 0.7 for a metal's p."}, "notes": ["Our DFT code projects the states on free atoms' orbitals, made orthogonal by Löwdin's method, and our own script averages over energy, so counts and shares are approximate.", "A shell's centre is the mean energy of the middle 80% of its filled states, over all its element's atoms, and its marks are the means around their 10% and 90% points. Its count includes its share of the bonds, so a formally empty shell has one too.", "Energies are from the Fermi level, and states are counted down to −12 eV, or −17 for Ga 4s and Ga 4p. A shell may have gaps between its marks, so its centre is a mean and needn't be a level. Weight in a distant band can pull a mark far out, and the centre too.", "Densities of states are of both spins, and are converged to about 5%, except beside narrow peaks and in dips. Those at the Fermi level are averaged over about 0.1 eV, so beside a steep edge they take in its tail.", "The rest of the states lies in shells that aren't named, such as most elements' outer s, or in no orbital, as between the atoms. Most metals' empty p shells aren't projected on, so their neighbours' counts and shares take in part of that weight.", "The empty d shell of Sr is projected on for the shares, and not for the counts.", "The d shell of Sr is wide enough to take in part of the neighbours' states, so its weight at the Fermi level can be too high.", "These states are calculated without spin–orbit coupling, which would split Ir 5d."], "values": {"filled_shells": {"Rh 4d": {"electrons_per_atom": 8.4, "centre_eV": -2.63, "lower_mark_eV": -5.0, "upper_mark_eV": -1.2}, "Ir 5d": {"electrons_per_atom": 8.1, "centre_eV": -3.27, "lower_mark_eV": -6.2, "upper_mark_eV": -1.3}, "Ga 4s": {"electrons_per_atom": 1.1, "centre_eV": -6.99, "lower_mark_eV": -9.7, "upper_mark_eV": -2.6}, "Ga 4p": {"electrons_per_atom": 2.2, "centre_eV": -3.58, "lower_mark_eV": -8.0, "upper_mark_eV": -0.8}}, "states_at_the_fermi_level_per_eV_per_atom": 0.42, "mean_states_per_eV_per_atom_in_ranges_from_the_fermi_level": {"−1.5 to 0 eV": 0.52, "−0.3 to 0 eV": 0.34, "0 to 0.3 eV": 0.41, "0 to 1.5 eV": 0.38}, "shares_at_the_fermi_level_percent": {"Rh 4d": 33, "Ga 4p": 28, "Sr 4d": 20, "Ir 5d": 10, "Ga 4s": 3, "the rest": 6}, "states_at_the_fermi_level_per_eV_per_atom_of_its_element": {"Sr 4d": 0.65, "Rh 4d": 0.55, "Ir 5d": 0.34, "Ga 4s": 0.027, "Ga 4p": 0.23}}, "structure": {"cell": {"a": 4.207, "c": 27.956}, "sites": [["Sr", "3a", 0, 0, 0], ["Rh", "6c", 0, 0, 0.2298], ["Ir", "3b", 0, 0, 0.5], ["Ga", "6c", 0, 0, 0.1334], ["Ga", "6c", 0, 0, 0.4084]], "relaxed_in": "r²SCAN", "starting_structure": "a calculated one from the Alexandria database"}, "ground_state": {"method": "r²SCAN", "program": "our DFT code", "energy_above_hull_meV_per_atom": 88, "magnetic_order": "none"}, "notes_on_the_results": {"notes": ["Within 1.5 eV of the Fermi level the density of states, per eV and atom and averaged over about 0.1 eV, is highest (1.25) at the lower end of that range. Within 1.5 eV of the Fermi level it is lowest (0.27) at −0.30 eV."]}, "run_times": {"this_property": ["Our DFT code, r²SCAN single point with density of states, 2 runs (8 atoms, 10×10×10 k-mesh, 18×18×18 k-mesh for the density of states): 55 to 69 s each on 16 vCPUs (Intel Xeon).", "Of these, the runs added for the analysis of the shells (methods run: r²SCAN) used 15 vCPU-minutes.", "Of these, the runs added for the analysis of the Fermi level (methods run: r²SCAN) used 18 vCPU-minutes.", "A calculation may also rest on runs that weren't added for it."]}}